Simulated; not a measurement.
{"material": "amorphous SiO₂/largely crystalline HfO₂ with an oxide layer of 75% Sc and 25% C", "family": "dipole layers between amorphous silica and largely crystalline hafnia", "design": {"dopant": "Sc", "codopant": "C", "share": 25}, "added_cations_1e14_per_cm2": {"C": 1.81, "Sc": 5.44}, "method": "Learned potentials made this structure. NEP89 quenched the two films, and PET-MAD relaxed them, and then, with every mass set to 25 u, melted the middle of the stack at 5000 K, held it at 3200 K for 4.5 ps, cooled it to 1400 K in 9 ps and then to 100 K, and relaxed it. r²SCAN at 500 eV (PAW, Γ point, dipole correction) then relaxed it for up to 12 steps, towards 0.12 eV/Å. Atoms tagged 0 stayed where the potentials put them, and those tagged 2 moved as one body. The undoped stacks' and crystalline oxides' values were calculated beforehand in the DFT code, with the same PAW files. A threshold shift is the vacuum step of a blank, which is the same stack with a layer of HfO₂, less this stack's. In trials with C alone, no chain of bonds joined the silica to the hafnia in 12 of 16 cells. The shift of such a cell is that of two separate faces with the oxide between them, and not of a bonded gate stack. About half of the carbon was free CO₂.", "check_against_measurements": "This method missed its check: for six elements, differences between mean shifts were 0.32 V off, where 0.25 was allowed and predicting no change gives 0.44. That supports a large change's direction, and not its size. The other quantities are unchecked. No measured shift was compared for C. Measured with Sc alone, in other stacks: −0.05 V for a whole film of its oxide, with fixed charge taken out (Adachi et al., ECS Transactions 11(4), 157, 2007).", "limits": "There is no silicon channel, gate metal or fixed charge, and the layer was put at the interface by hand. The potentials have no explicit long-range electrostatics. PET-MAD's energies favour large dipoles more than r²SCAN's do, so it probably exaggerates differences between layers. The slab's free faces can set its gap. The melt's height is fixed by an assumed volume for each oxide, which the added thickness mostly repeats.", "note": "This is one small glass. Its step scatters from glass to glass by 0.6 to 1.2 V, depending on the layer, so only the mean of many is a prediction. A state's shares are as the DFT code divides it among the atoms, and another division would give other shares.", "zero_of_the_shifts": "The blank only adds HfO₂ to HfO₂, which should shift nothing, yet its vacuum step lies 0.26 ± 0.05 V from that of the stack with no layer, for an unknown cause. So the zero of these shifts is unsure by about that much, and those from the blank were mostly more negative than the measured ones. This layer's mean shift is negative from the blank and positive from the stack with no layer, so the calculation doesn't show which way it moves a threshold.", "threshold_shift_of_all_cells_V": {"mean": -0.112, "standard_error": 0.085, "cells": 128, "mean_from_the_stack_with_no_layer": 0.152}, "r2SCAN": {"vacuum_step_hafnia_less_silica_eV": -1.648, "slab_gap_eV": 4.312, "highest_filled_state_shares": {"O": 0.95, "Si": 0.0, "Hf": 0.05, "Sc": 0.0, "C": 0.0}, "lowest_empty_state_shares": {"O": 0.32, "Si": 0.0, "Hf": 0.31, "Sc": 0.36, "C": 0.01}, "threshold_shift_V": 0.252, "largest_force_left_eV_per_angstrom": 0.74, "dopants": {"C": {"effective_coordination_number": 2.49, "oxygen_bond_angstrom": 1.222, "share_of_its_oxygens_on_Si": 0.0, "share_of_its_oxygens_on_Hf": 0.2}, "Sc": {"effective_coordination_number": 4.38, "oxygen_bond_angstrom": 2.036, "share_of_its_oxygens_on_Si": 0.3, "share_of_its_oxygens_on_Hf": 0.65}}, "Si_O_Si_bridges": 44, "oxygens_on_one_Si": 8, "O_O_bonds": 0}, "structure_from_the_learned_potentials": {"cell_angstrom": [10.5, 10.5, 29.0], "elements": "O O Si O Si O O O O O Si Si O O O O O O O Si O O Si O O O O O Si O O O O Si O Si O Si O O Si O O O Si O O O Si O Si Si Si Si Si O O O O O O O O O Si Si Si Si O Si O Si O O O Hf O O O O O O O Hf Hf O O O O O Hf Hf O O O O O O Hf Hf O O Hf O Hf O O Hf Hf O Hf Hf O O Hf O Hf O O Hf O O O O O O Hf O Hf O O Hf O O O Hf O Hf Hf O O Hf Hf O Sc Sc C O Sc O O C O O Sc O O O O O Sc O O O Sc", "tags": "111011001000011111000100110010101011101010011011010000000011000001111111212212121112222111212211112111111221122112221222212122221122111211222112111111111111111111111", "positions_angstrom": [[1.92, 3.848, 12.057], [10.3, 4.677, 9.533], [1.268, 0.661, 9.208], [2.556, 7.418, 8.634], [0.791, 4.604, 12.936], [7.747, 4.106, 12.303], [2.048, 0.667, 7.807], [3.734, 3.728, 5.873], [1.315, 9.622, 9.743], [0.396, 8.59, 7.589], [4.088, 7.032, 8.284], [5.14, 9.681, 6.755], [4.251, 5.845, 7.196], [10.109, 3.483, 13.027], [4.41, 0.28, 10.611], [1.383, 5.274, 14.323], [0.256, 7.278, 9.838], [0.272, 5.834, 11.996], [7.866, 5.01, 7.484], [4.957, 4.532, 6.558], [5.914, 10.472, 7.956], [8.152, 0.042, 9.344], [1.022, 4.642, 8.447], [4.654, 8.32, 7.494], [3.984, 3.038, 10.798], [6.288, 8.963, 10.095], [7.579, 8.41, 7.785], [7.849, 2.363, 8.224], [8.762, 2.818, 12.356], [9.134, 9.117, 5.713], [0.072, 3.295, 15.994], [1.551, 3.405, 7.535], [6.976, 4.303, 9.835], [1.189, 8.236, 8.937], [6.044, 10.019, 12.547], [10.105, 5.992, 10.527], [4.409, 8.189, 11.612], [7.139, 3.821, 8.304], [3.629, 5.652, 11.57], [9.204, 5.132, 5.341], [2.966, 4.316, 10.92], [6.347, 9.361, 5.679], [3.873, 10.435, 6.081], [2.308, 4.779, 9.492], [5.278, 9.541, 11.236], [7.524, 7.031, 5.598], [6.18, 6.108, 11.742], [10.321, 1.323, 8.915], [2.306, 0.413, 6.223], [2.042, 1.483, 10.346], [7.704, 5.474, 5.936], [7.001, 9.549, 8.779], [0.225, 5.644, 5.729], [2.143, 3.384, 5.993], [7.676, 8.526, 6.16], [5.615, 3.677, 7.775], [6.231, 4.824, 5.529], [2.024, 1.841, 5.49], [4.946, 6.61, 9.547], [8.84, 2.249, 10.808], [0.423, 7.21, 5.273], [0.58, 5.734, 7.323], [1.295, 9.807, 5.558], [1.266, 4.502, 5.164], [0.193, 8.676, 5.998], [4.796, 6.68, 11.154], [7.343, 5.157, 11.145], [8.771, 1.536, 9.348], [8.532, 6.186, 10.75], [6.371, 2.216, 16.006], [5.812, 5.862, 14.599], [3.463, 1.507, 11.139], [9.162, 6.879, 22.001], [7.532, 1.061, 16.343], [7.412, 9.631, 23.774], [5.664, 8.342, 23.395], [3.796, 8.269, 19.552], [2.166, 4.359, 21.811], [3.882, 5.368, 20.186], [3.916, 1.949, 23.833], [5.576, 2.373, 17.433], [6.1, 5.229, 18.056], [9.119, 5.37, 18.063], [9.168, 3.1, 23.399], [0.413, 0.515, 22.3], [5.67, 4.35, 21.814], [0.418, 1.949, 23.828], [1.796, 5.252, 17.962], [0.32, 0.26, 20.18], [9.122, 2.676, 18.16], [9.162, 8.343, 23.393], [9.12, 9.325, 19.712], [3.909, 9.633, 23.769], [7.413, 7.191, 23.821], [3.892, 0.288, 20.13], [5.92, 7.973, 17.896], [7.512, 5.516, 20.193], [7.498, 0.187, 20.144], [7.414, 5.76, 22.295], [3.384, 1.324, 14.673], [5.605, 10.473, 18.226], [4.014, 2.936, 19.506], [5.59, 4.23, 19.655], [2.043, 0.148, 18.245], [2.21, 9.374, 19.772], [3.911, 7.193, 23.821], [3.914, 4.388, 23.767], [2.249, 4.168, 19.619], [0.422, 1.525, 18.529], [0.409, 9.634, 23.765], [3.912, 5.762, 22.295], [7.373, 6.685, 18.498], [0.453, 2.968, 19.916], [7.418, 1.947, 23.836], [3.914, 0.515, 22.307], [0.415, 4.39, 23.762], [5.093, 9.044, 16.413], [5.668, 9.601, 21.816], [2.164, 6.881, 21.997], [5.668, 3.097, 23.401], [2.166, 1.629, 22.012], [9.241, 0.126, 18.136], [5.663, 6.875, 22.004], [0.508, 8.234, 19.505], [2.161, 9.605, 21.811], [9.166, 4.354, 21.811], [2.167, 3.101, 23.397], [5.667, 1.626, 22.019], [3.858, 1.298, 18.259], [7.256, 2.995, 19.793], [9.164, 1.629, 22.015], [7.415, 0.512, 22.308], [0.346, 5.51, 20.114], [3.182, 3.062, 15.341], [8.929, 8.029, 17.876], [2.163, 8.345, 23.39], [3.813, 7.868, 15.561], [5.579, 9.166, 19.73], [0.413, 5.764, 22.289], [7.418, 4.387, 23.769], [9.158, 9.604, 21.814], [9.128, 4.06, 19.759], [0.29, 6.66, 18.245], [0.414, 7.194, 23.817], [8.568, 9.633, 16.473], [7.38, 1.41, 18.537], [6.826, 5.902, 15.125], [6.832, 9.235, 15.397], [8.885, 3.911, 16.502], [8.266, 1.615, 13.278], [1.407, 0.581, 14.975], [0.759, 10.006, 14.776], [3.311, 1.272, 12.721], [7.86, 6.075, 15.669], [1.773, 4.066, 16.209], [5.539, 1.586, 14.732], [1.286, 9.013, 14.174], [0.92, 7.279, 16.51], [10.031, 9.918, 15.196], [3.92, 0.226, 16.331], [6.986, 0.346, 13.954], [2.098, 2.639, 17.948], [7.168, 3.54, 15.627], [7.396, 8.143, 19.977], [2.027, 7.294, 14.956]]}, "structure_after_r2SCAN": {"cell_angstrom": [10.5, 10.5, 29.0], "elements": "O O Si O Si O O O O O Si Si O O O O O O O Si O O Si O O O O O Si O O O O Si O Si O Si O O Si O O O Si O O O Si O Si Si Si Si Si O O O O O O O O O Si Si Si Si O Si O Si O O O Hf O O O O O O O Hf Hf O O O O O Hf Hf O O O O O O Hf Hf O O Hf O Hf O O Hf Hf O Hf Hf O O Hf O Hf O O Hf O O O O O O Hf O Hf O O Hf O O O Hf O Hf Hf O O Hf Hf O Sc Sc C O Sc O O C O O Sc O O O O O Sc O O O Sc", "tags": "111011001000011111000100110010101011101010011011010000000011000001111111212212121112222111212211112111111221122112221222212122221122111211222112111111111111111111111", "positions_angstrom": [[1.905, 3.819, 12.055], [10.271, 4.65, 9.503], [1.215, 0.665, 9.17], [2.556, 7.418, 8.634], [0.635, 4.419, 12.831], [7.76, 4.186, 12.29], [2.048, 0.667, 7.807], [3.734, 3.728, 5.873], [1.268, 9.636, 9.736], [0.396, 8.59, 7.589], [4.088, 7.032, 8.284], [5.14, 9.681, 6.755], [4.251, 5.845, 7.196], [10.067, 3.211, 12.835], [4.387, 0.266, 10.514], [1.018, 4.996, 14.324], [0.29, 7.252, 9.858], [0.141, 5.709, 11.972], [7.866, 5.01, 7.484], [4.957, 4.532, 6.558], [5.914, 10.472, 7.956], [8.177, -0.0, 9.312], [1.022, 4.642, 8.447], [4.654, 8.32, 7.494], [3.975, 3.0, 10.819], [6.285, 8.965, 10.092], [7.579, 8.41, 7.785], [7.849, 2.363, 8.224], [8.568, 2.77, 12.352], [9.134, 9.117, 5.713], [-0.799, 3.148, 15.61], [1.551, 3.405, 7.535], [6.963, 4.301, 9.836], [1.189, 8.236, 8.937], [5.981, 10.061, 12.51], [10.064, 5.973, 10.478], [4.378, 8.192, 11.588], [7.139, 3.821, 8.304], [3.629, 5.622, 11.546], [9.204, 5.132, 5.341], [2.958, 4.284, 10.925], [6.347, 9.361, 5.679], [3.873, 10.435, 6.081], [2.289, 4.767, 9.509], [5.244, 9.545, 11.197], [7.524, 7.031, 5.598], [6.167, 6.143, 11.743], [10.276, 1.36, 8.939], [2.306, 0.413, 6.223], [2.01, 1.553, 10.222], [7.704, 5.474, 5.936], [7.001, 9.549, 8.779], [0.225, 5.644, 5.729], [2.143, 3.384, 5.993], [7.676, 8.526, 6.16], [5.615, 3.677, 7.775], [6.231, 4.824, 5.529], [2.024, 1.841, 5.49], [4.946, 6.609, 9.545], [8.603, 2.113, 10.853], [0.423, 7.21, 5.273], [0.58, 5.734, 7.323], [1.295, 9.807, 5.558], [1.266, 4.502, 5.164], [0.193, 8.676, 5.998], [4.769, 6.681, 11.148], [7.323, 5.203, 11.113], [8.717, 1.509, 9.35], [8.494, 6.224, 10.664], [5.379, 2.119, 15.888], [4.654, 5.394, 14.234], [3.403, 1.466, 11.028], [8.214, 6.132, 21.727], [6.761, 1.204, 16.146], [6.465, 8.884, 23.501], [4.717, 7.595, 23.121], [2.922, 7.581, 19.281], [1.219, 3.612, 21.538], [2.924, 4.648, 19.941], [2.968, 1.202, 23.56], [4.59, 1.968, 17.321], [4.895, 4.733, 17.905], [8.116, 4.635, 17.752], [8.221, 2.353, 23.125], [-0.534, -0.232, 22.027], [4.722, 3.603, 21.541], [-0.53, 1.202, 23.554], [0.92, 4.677, 17.732], [-0.631, -0.487, 19.916], [8.374, 1.954, 17.95], [8.215, 7.596, 23.12], [8.183, 8.595, 19.448], [2.962, 8.886, 23.495], [6.466, 6.444, 23.548], [2.974, -0.428, 19.859], [5.094, 7.501, 17.616], [6.568, 4.781, 19.899], [6.6, -0.53, 19.844], [6.466, 5.012, 22.021], [2.712, 0.948, 14.429], [4.727, 9.96, 17.964], [3.008, 2.219, 19.347], [4.621, 3.483, 19.366], [1.152, -0.545, 17.984], [1.312, 8.632, 19.488], [2.964, 6.446, 23.547], [2.966, 3.641, 23.493], [1.305, 3.493, 19.375], [-0.455, 0.825, 18.356], [-0.538, 8.887, 23.492], [2.965, 5.015, 22.021], [6.377, 5.962, 18.212], [-0.42, 2.247, 19.749], [6.47, 1.2, 23.562], [2.967, -0.232, 22.033], [-0.532, 3.642, 23.489], [4.505, 8.72, 16.158], [4.72, 8.854, 21.543], [1.217, 6.134, 21.723], [4.721, 2.35, 23.128], [1.219, 0.882, 21.739], [8.342, -0.647, 17.768], [4.716, 6.128, 21.731], [-0.401, 7.5, 19.276], [1.214, 8.858, 21.537], [8.219, 3.607, 21.538], [1.219, 2.354, 23.123], [4.72, 0.879, 21.746], [2.906, 0.667, 18.018], [6.36, 2.291, 19.448], [8.217, 0.882, 21.741], [6.468, -0.235, 22.034], [-0.627, 4.791, 19.827], [2.478, 2.619, 15.213], [8.053, 7.237, 17.69], [1.215, 7.598, 23.117], [3.173, 7.551, 15.367], [4.682, 8.531, 19.435], [-0.534, 5.017, 22.016], [6.471, 3.64, 23.496], [8.21, 8.857, 21.541], [8.213, 3.375, 19.475], [-0.672, 5.964, 17.975], [-0.533, 6.446, 23.543], [8.172, 8.595, 16.182], [6.523, 0.733, 18.22], [5.494, 5.619, 14.987], [6.38, 9.071, 15.375], [7.959, 3.018, 16.218], [7.884, 1.794, 13.425], [0.715, 0.204, 14.459], [0.035, 9.638, 14.42], [3.034, 1.065, 12.535], [6.352, 6.05, 15.67], [0.989, 3.58, 16.001], [4.831, 1.262, 14.618], [0.547, 8.549, 13.995], [-0.002, 6.968, 16.403], [9.295, 9.644, 14.827], [3.122, -0.229, 16.061], [6.692, 0.365, 14.06], [1.145, 1.991, 17.695], [6.073, 3.509, 15.585], [6.462, 7.413, 19.716], [1.349, 6.958, 14.962]]}, "run_times": ["melt and quench of 2 cells with the learned potential PET-MAD, 64 runs (165 atoms): 2,082 to 5,912 s each on 4 vCPUs (AMD EPYC, Intel Xeon).", "r²SCAN relaxation, 128 runs (165 atoms): 123 to 1,053 s each on 16 vCPUs (AMD EPYC, Intel Xeon).", "HSE06 single point, 4 runs (165 atoms): 531 to 640 s each on 16 vCPUs (AMD EPYC, Intel Xeon)."]}